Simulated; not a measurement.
{"material": "Pmmn Ag₃Sn(001) on P2₁3 RhSi(100)", "family": "joints between two conductors", "design": {"substrate": "RhSi", "film": "Ag3Sn", "fit": 1}, "method": "One abrupt interface between two stoichiometric slabs in vacuum, at 0 K, with the film strained to the substrate. Indices are on the axes of each space group's standard setting. Each crystal was relaxed beforehand in r²SCAN+rVV10 in VASP. The learned potential PET-MAD ranked its faces and endings, and with D3 chose the arrangement, and but for magnetic metals and some other magnets set the film's thinning and inner displacements and each slab's far face, which DFT holds as they are. r²SCAN+rVV10 in our DFT code (PAW, 480 eV, dipole correction) relaxed up to 6 Å on each side of the interface, and the same atoms of each slab alone, for up to three pairs of endings. The values are those of the pair with the highest work of separation less the cost of its two cuts, which is the potential's less what the bare slabs gain in DFT.", "check_against_measurements": {"summary": "The works were compared with published values for 30 pairs. The 6 pairs of solid elements, whose values rest on estimated surface energies, were 0.27 J/m² off (root mean square), but the 24 of a metal on a carbide, nitride or boride, mostly measured as liquid drops and then raised by 28% (the median by which the solid metals' calculated surface energies exceed their liquids' measured surface tensions), were 1.3 J/m² too high on average, and their differences hardly beat predicting none (1.15 against 1.26 J/m²). The work functions of 41 faces, nearly all of elements, were 0.31 eV off, and 0.11 eV too low on average. Works between other compounds, and the distance, are unchecked. About a fifth of the library was added after this comparison: most of its magnets, ordered alloys and semimetals, every crystal of over 24 atoms, and those with Pr, Nd or a noble gas.", "properties": {"work of separation": {"bar": "missed, with an error in a change of 1.18 J/m², against a bar of 0.45 and 1.44 for predicting no change", "least_change_taken_as_resolved": "1.45 J/m²"}, "contact potential": {"bar": "missed, with an error in a change of 0.41 eV, against a bar of 0.30 and 0.82 for predicting no change", "least_change_taken_as_resolved": "0.45 eV"}}}, "warnings": ["Nothing tests how far the two crystals would react in time, or whether this interface could be grown. Other faces, endings or oxygen contents can give very different values."], "substrate": {"formula": "RhSi", "space_group": "P2_13", "lattice_lengths_A": [4.678, 4.678, 4.678], "face": "(100)", "cells_in_the_ending": 1, "outer_planes_before_relaxing": "RhSi, RhSi at 0.9 Å, RhSi at 2.3 Å", "on_the_relaxed_bare_face": "each element's outermost atom lies at a depth of 0.0 Å for Rh and 0.0 Å for Si", "bare_work_function_eV": 4.6}, "film": {"formula": "Ag3Sn", "space_group": "Pmmn", "lattice_lengths_A": [4.764, 6.022, 5.165], "face": "(001)", "cells_in_the_ending": 1, "outer_planes_before_relaxing": "AgSn, Ag₂ at 0.9 Å, Ag₂ at 2.6 Å", "on_the_relaxed_bare_face": "each element's outermost atom lies at a depth of 0.0 Å for Sn and 0.3 Å for Ag", "note": "The lattice lengths are the unstrained crystal's, and the bare levels the strained film's.", "bare_work_function_eV": 4.38}, "fit": "3 cells of Ag₃Sn(001) on 4 of RhSi(100), with [100] along [010], in 87.5 Å² and 152 atoms; the film is strained by +3.6% and −1.8% in the plane and −1.2% along its normal", "values": {"work_of_separation_J_per_m2": 1.86, "shortest_distance_across_A": 2.59, "contact_potential_eV": -0.21}, "standard_errors": {}, "definitions": {"work_of_separation_J_per_m2": "The energy to part the interface into two relaxed slabs, with the film still strained.", "shortest_distance_across_A": "The shortest distance between an atom of the substrate and one of the film.", "contact_potential_eV": "The film's work function less the substrate's, on the bare faces that join."}, "search": ["the learned potential PET-MAD, with D3's dispersion, relaxed 32 placings, and has a work of separation of 2.14 J/m² for this one", "RhSi ends, before relaxing and in one cell of its face, in RhSi, RhSi at 0.9 Å, RhSi at 2.3 Å", "Ag₃Sn ends, before relaxing and in one cell of its face, in AgSn, Ag₂ at 0.9 Å, Ag₂ at 2.6 Å"], "other_endings": [], "bonding": "shortest distance across 2.59 Å (Ag–Si, the film's atom first); contacts within 1.17 times their covalent radii and 0.7 Å of both atoms' shortest: Ag–Si 10.3 per nm² at 2.59–2.97 Å, Sn–Rh 5.7 per nm² at 2.65–3.19 Å, Sn–Si 2.3 per nm² at 2.69–2.75 Å, Ag–Rh 18.3 per nm² at 2.75–3.20 Å", "structure": {"cell_A": [[4.678, 0.0, 0.0], [0.0, 18.71, 0.0], [0.0, 0.0, 40.32]], "symbols": "Rh Si Si Rh Rh Si Si Rh Rh Si Si Rh Rh Si Si Rh Rh Si Si Rh Rh Si Si Rh Rh Si Si Rh Rh Si Si Rh Rh Si Si Rh Rh Si Si Rh Rh Si Si Rh Rh Si Si Rh Rh Si Si Rh Rh Si Si Rh Rh Si Si Rh Rh Si Si Rh Rh Si Si Rh Rh Si Si Rh Rh Si Si Rh Rh Si Si Rh Sn Ag Ag Ag Ag Ag Ag Sn Sn Ag Ag Ag Ag Ag Ag Sn Sn Ag Ag Ag Ag Ag Ag Sn Sn Ag Ag Ag Ag Ag Ag Sn Sn Ag Ag Ag Ag Ag Ag Sn Sn Ag Ag Ag Ag Ag Ag Sn Sn Ag Ag Ag Ag Ag Ag Sn Sn Ag Ag Ag Ag Ag Ag Sn Sn Ag Ag Ag Ag Ag Ag Sn", "substrate_atoms": 80, "positions_from_the_learned_potential_A": [[1.88, 2.72, 7.43], [4.17, 1.92, 7.41], [1.93, 0.41, 8.07], [4.24, 4.27, 8.21], [0.42, 1.89, 9.68], [2.77, 2.77, 9.62], [0.43, 4.25, 10.48], [2.77, 0.45, 10.51], [1.89, 2.8, 11.95], [4.24, 1.91, 11.96], [1.9, 0.44, 12.81], [4.22, 4.22, 12.84], [0.44, 1.89, 14.26], [2.76, 2.78, 14.29], [0.42, 4.24, 15.14], [2.78, 0.46, 15.14], [1.86, 2.78, 16.6], [4.23, 1.92, 16.62], [1.85, 0.39, 17.38], [4.18, 4.3, 17.46], [1.88, 7.4, 7.43], [4.17, 6.6, 7.41], [1.93, 5.09, 8.07], [4.24, 8.95, 8.21], [0.42, 6.57, 9.68], [2.77, 7.45, 9.62], [0.43, 8.93, 10.48], [2.77, 5.13, 10.51], [1.89, 7.47, 11.95], [4.24, 6.59, 11.96], [1.9, 5.11, 12.81], [4.23, 8.9, 12.83], [0.43, 6.56, 14.25], [2.76, 7.45, 14.28], [0.41, 8.91, 15.14], [2.77, 5.14, 15.15], [1.84, 7.47, 16.56], [4.22, 6.63, 16.68], [1.75, 5.16, 17.38], [4.19, 8.97, 17.48], [1.88, 12.08, 7.43], [4.17, 11.28, 7.41], [1.93, 9.77, 8.07], [4.24, 13.62, 8.21], [0.42, 11.25, 9.68], [2.77, 12.13, 9.62], [0.43, 13.6, 10.48], [2.77, 9.8, 10.51], [1.89, 12.15, 11.95], [4.24, 11.26, 11.96], [1.9, 9.79, 12.8], [4.23, 13.58, 12.83], [0.44, 11.24, 14.25], [2.77, 12.13, 14.27], [0.45, 13.59, 15.12], [2.78, 9.81, 15.13], [1.89, 12.12, 16.57], [4.22, 11.31, 16.62], [1.77, 9.78, 17.33], [4.25, 13.68, 17.4], [1.88, 16.76, 7.43], [4.17, 15.96, 7.41], [1.93, 14.44, 8.07], [4.24, 18.3, 8.21], [0.42, 15.92, 9.68], [2.77, 16.8, 9.62], [0.43, 18.28, 10.48], [2.77, 14.48, 10.51], [1.89, 16.83, 11.95], [4.24, 15.94, 11.96], [1.91, 14.46, 12.8], [4.23, 18.26, 12.84], [0.46, 15.92, 14.24], [2.78, 16.81, 14.26], [0.44, 18.27, 15.15], [2.78, 14.48, 15.12], [1.91, 16.78, 16.57], [4.3, 15.96, 16.58], [1.82, 14.43, 17.37], [4.25, 18.27, 17.45], [0.4, 12.93, 32.91], [0.4, 9.81, 32.65], [2.74, 11.41, 32.06], [2.74, 8.2, 32.06], [0.4, 11.4, 30.3], [0.4, 8.21, 30.3], [2.74, 12.92, 29.53], [2.74, 9.81, 29.51], [0.4, 12.92, 27.74], [0.4, 9.81, 27.74], [2.74, 11.37, 26.92], [2.74, 8.24, 26.92], [0.4, 11.36, 25.23], [0.4, 8.25, 25.23], [2.74, 12.92, 24.41], [2.74, 9.81, 24.41], [0.39, 12.96, 22.54], [0.38, 9.8, 22.55], [2.71, 11.44, 21.98], [2.76, 8.1, 21.89], [0.5, 11.35, 19.15], [0.57, 8.14, 20.04], [2.75, 12.85, 19.54], [2.93, 9.82, 19.78], [0.4, 6.69, 32.91], [0.4, 3.57, 32.65], [2.74, 5.18, 32.06], [2.74, 1.96, 32.06], [0.4, 5.17, 30.3], [0.4, 1.97, 30.3], [2.74, 6.69, 29.53], [2.74, 3.57, 29.51], [0.4, 6.69, 27.74], [0.4, 3.57, 27.74], [2.74, 5.13, 26.92], [2.74, 2.01, 26.92], [0.4, 5.12, 25.23], [0.4, 2.02, 25.23], [2.74, 6.69, 24.41], [2.74, 3.57, 24.41], [0.42, 6.63, 22.61], [0.4, 3.6, 22.59], [2.77, 5.16, 21.78], [2.73, 2.06, 22.0], [0.52, 5.13, 20.01], [0.52, 1.91, 19.15], [2.94, 6.7, 19.15], [2.8, 3.44, 19.56], [0.4, 0.45, 32.91], [0.4, 16.04, 32.65], [2.74, 17.65, 32.06], [2.74, 14.43, 32.06], [0.4, 17.64, 30.3], [0.4, 14.44, 30.3], [2.74, 0.45, 29.53], [2.74, 16.04, 29.51], [0.4, 0.45, 27.74], [0.4, 16.04, 27.74], [2.74, 17.61, 26.92], [2.74, 14.48, 26.92], [0.4, 17.6, 25.23], [0.4, 14.49, 25.23], [2.74, 0.45, 24.41], [2.74, 16.04, 24.41], [0.4, 0.48, 22.54], [0.4, 16.01, 22.63], [2.74, 17.53, 21.96], [2.74, 14.55, 21.81], [0.51, 17.58, 20.12], [0.44, 14.48, 20.02], [2.85, 0.49, 19.74], [2.91, 16.17, 19.22]], "relaxed_positions_A": [[1.88, 2.72, 7.43], [4.17, 1.92, 7.41], [1.93, 0.41, 8.07], [4.24, 4.27, 8.21], [0.42, 1.89, 9.68], [2.77, 2.77, 9.62], [0.43, 4.25, 10.48], [2.77, 0.45, 10.51], [1.89, 2.8, 11.95], [4.24, 1.91, 11.96], [1.91, 0.43, 12.81], [4.22, 4.22, 12.83], [0.45, 1.88, 14.27], [2.76, 2.78, 14.3], [0.41, 4.25, 15.15], [2.8, 0.46, 15.16], [1.85, 2.8, 16.59], [4.22, 1.93, 16.64], [1.86, 0.41, 17.41], [4.17, 4.3, 17.5], [1.88, 7.4, 7.43], [4.17, 6.6, 7.41], [1.93, 5.09, 8.07], [4.24, 8.95, 8.21], [0.42, 6.57, 9.68], [2.77, 7.45, 9.62], [0.43, 8.93, 10.48], [2.77, 5.13, 10.51], [1.89, 7.47, 11.95], [4.24, 6.59, 11.96], [1.9, 5.11, 12.81], [4.22, 8.91, 12.83], [0.43, 6.55, 14.25], [2.76, 7.45, 14.29], [0.4, 8.91, 15.16], [2.79, 5.14, 15.16], [1.82, 7.47, 16.57], [4.22, 6.62, 16.7], [1.75, 5.16, 17.38], [4.17, 8.94, 17.52], [1.88, 12.08, 7.43], [4.17, 11.28, 7.41], [1.93, 9.77, 8.07], [4.24, 13.62, 8.21], [0.42, 11.25, 9.68], [2.77, 12.13, 9.62], [0.43, 13.6, 10.48], [2.77, 9.8, 10.51], [1.89, 12.15, 11.95], [4.24, 11.26, 11.96], [1.9, 9.79, 12.81], [4.23, 13.57, 12.83], [0.44, 11.23, 14.27], [2.77, 12.13, 14.3], [0.43, 13.59, 15.15], [2.79, 9.8, 15.17], [1.86, 12.13, 16.59], [4.21, 11.3, 16.67], [1.75, 9.78, 17.37], [4.22, 13.67, 17.43], [1.88, 16.76, 7.43], [4.17, 15.96, 7.41], [1.93, 14.44, 8.07], [4.24, 18.3, 8.21], [0.42, 15.92, 9.68], [2.77, 16.8, 9.62], [0.43, 18.28, 10.48], [2.77, 14.48, 10.51], [1.89, 16.83, 11.95], [4.24, 15.94, 11.96], [1.91, 14.46, 12.8], [4.23, 18.26, 12.84], [0.46, 15.9, 14.25], [2.78, 16.8, 14.28], [0.43, 18.28, 15.17], [2.79, 14.48, 15.15], [1.88, 16.82, 16.56], [4.3, 15.95, 16.62], [1.8, 14.44, 17.4], [4.25, 18.28, 17.5], [0.38, 12.93, 32.97], [0.38, 9.81, 32.7], [2.72, 11.42, 32.12], [2.72, 8.2, 32.12], [0.38, 11.41, 30.35], [0.38, 8.21, 30.36], [2.72, 12.93, 29.59], [2.72, 9.81, 29.57], [0.38, 12.93, 27.8], [0.38, 9.81, 27.79], [2.72, 11.37, 26.98], [2.72, 8.25, 26.98], [0.38, 11.36, 25.28], [0.38, 8.26, 25.29], [2.72, 12.93, 24.47], [2.72, 9.81, 24.46], [0.39, 12.99, 22.6], [0.38, 9.82, 22.63], [2.72, 11.47, 22.0], [2.74, 8.1, 21.91], [0.45, 11.37, 19.2], [0.51, 8.17, 20.1], [2.7, 12.87, 19.57], [2.89, 9.85, 19.81], [0.38, 6.69, 32.97], [0.38, 3.57, 32.7], [2.72, 5.18, 32.12], [2.72, 1.96, 32.12], [0.38, 5.17, 30.35], [0.38, 1.97, 30.36], [2.72, 6.69, 29.59], [2.72, 3.57, 29.57], [0.38, 6.69, 27.8], [0.38, 3.57, 27.79], [2.72, 5.14, 26.98], [2.72, 2.01, 26.98], [0.38, 5.13, 25.28], [0.38, 2.02, 25.29], [2.72, 6.69, 24.47], [2.72, 3.57, 24.46], [0.4, 6.63, 22.63], [0.39, 3.6, 22.66], [2.76, 5.16, 21.83], [2.72, 2.06, 22.04], [0.48, 5.14, 20.07], [0.49, 1.92, 19.17], [2.89, 6.71, 19.18], [2.76, 3.45, 19.58], [0.38, 0.46, 32.97], [0.38, 16.05, 32.7], [2.72, 17.65, 32.12], [2.72, 14.44, 32.12], [0.38, 17.64, 30.35], [0.38, 14.45, 30.36], [2.72, 0.45, 29.59], [2.72, 16.05, 29.57], [0.38, 0.45, 27.8], [0.38, 16.05, 27.79], [2.72, 17.61, 26.98], [2.72, 14.48, 26.98], [0.38, 17.6, 25.28], [0.38, 14.49, 25.29], [2.72, 0.45, 24.47], [2.72, 16.05, 24.46], [0.37, 0.47, 22.62], [0.37, 16.02, 22.67], [2.72, 17.52, 21.99], [2.71, 14.57, 21.85], [0.48, 17.61, 20.18], [0.38, 14.49, 20.07], [2.85, 0.5, 19.8], [2.87, 16.22, 19.2]], "largest_force_eV_per_A": 0.016}, "run_times": ["structure search with the learned potential PET-MAD and D3 (152 atoms): 186 s on 16 vCPUs (AMD EPYC).", "r²SCAN+rVV10 relaxation of a slab in our DFT code, 3 runs (72 to 152 atoms): 109 to 676 s each on 16 vCPUs (AMD EPYC).", "r²SCAN+rVV10 single point of a slab in our DFT code (152 atoms): 192 s on 60 vCPUs (AMD EPYC).", "r²SCAN+rVV10 single point of a slab in our DFT code, 2 runs (72 to 80 atoms): 106 to 162 s each on 16 vCPUs (AMD EPYC, Intel Xeon)."]}